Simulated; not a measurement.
{"formula": "Hf4AlAsN2", "space_group": "P-6m2", "property": "electric field gradients and quadrupole couplings", "method": {"name": "r²SCAN", "program": "dft", "known_error": "In our tests on 74 crystals, 83 quadrupole couplings of various elements lay typically 10% from the measured ones, and within 25% four times in five, though small ones can be far off."}, "notes": ["The gradients are for atoms at rest. Vzz is the tensor's principal value of largest size. A coupling is the size of eQVzz/h, for the isotope's tabulated quadrupole moment Q (Stone, IAEA, INDC(NDS)-0833, 2021). A site's number counts its element's sites in the structure's order.", "Spin–orbit coupling is left out, which can move the gradients at and beside Hf. In our tests it moved some heavy elements' by next to nothing, and Bi's in Bi₂Se₃ by over half."], "caution": "Some of these results are doubtful; see the notes after them.", "structure": {"cell": {"a": 3.293, "c": 13.18}, "sites": [["Hf", "2g", 0, 0, 0.3577], ["Hf", "2h", "1/3", "2/3", 0.1703], ["Al", "1a", 0, 0, 0], ["As", "1d", "1/3", "2/3", 0.5], ["N", "2i", "2/3", "1/3", 0.2637]], "relaxed_in": "r²SCAN", "starting_structure": "a calculated one from the Open Quantum Materials Database"}, "values": {"sites": {"Hf1": {"Vzz_1e21_V_per_m2": -1.04, "asymmetry": 0.0, "isotope": "177Hf", "quadrupole_coupling_size_MHz": 84.6, "highest_NQR_line_MHz": 18.1}, "Hf2": {"Vzz_1e21_V_per_m2": 7.3, "asymmetry": 0.0, "isotope": "177Hf", "quadrupole_coupling_size_MHz": 595, "highest_NQR_line_MHz": 127}, "Al": {"Vzz_1e21_V_per_m2": -4.82, "asymmetry": 0.0, "isotope": "27Al", "quadrupole_coupling_size_MHz": 17.1, "highest_NQR_line_MHz": 5.13}, "As": {"Vzz_1e21_V_per_m2": 2.21, "asymmetry": 0.0, "Vzz_axis": "along c", "isotope": "75As", "quadrupole_coupling_size_MHz": 16.6, "highest_NQR_line_MHz": 8.31}, "N": {"Vzz_1e21_V_per_m2": -0.33, "asymmetry": 0.0, "isotope": "14N", "quadrupole_coupling_size_MHz": 0.166, "highest_NQR_line_MHz": 0.124}}}, "ground_state": {"method": "r²SCAN", "program": "dft", "energy_above_hull_meV_per_atom": 119, "magnetic_order": "none"}, "notes_on_the_results": {"notes": ["By Löwdin's projections, As's p orbital along the axis of Vzz holds 1.29 electrons, and the two across it 1.26 each on average. These counts move charge from anions to cations, so they compare only between sites with like neighbours, and to about 0.03 electron. In our tests an imbalance of under 0.2 electron followed the gradient poorly.", "At Hf1, Hf2, Al and N, a coarser mesh of k-points may change the gradient by up to a quarter, or by 0.04 × 10²¹ V/m² where it is small."]}, "run_times": {"this_property": ["r²SCAN single point with electric field gradients (8 atoms, 4,375 k-points): 15 s on 16 vCPUs (AMD EPYC).", "r²SCAN single point with electric field gradients (8 atoms, 1,805 k-points): 61 s on 4 vCPUs (Intel Xeon).", "r²SCAN single point (8 atoms, 900 k-points): 52 s on 4 vCPUs (Intel Xeon).", "Together these used 12 vCPU-minutes."]}}